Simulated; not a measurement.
{"material": "amorphous Si₀.₇Sc₀.₃O₁.₈₅ on Si", "family": "amorphous insulators on silicon, germanium and other cubic channels", "design": {"channel": "Si", "host": "Si", "guest": "Sc", "share": 0.3, "nitrogen": 0}, "what": "one periodic stack of amorphous Si₀.₇Sc₀.₃O₁.₈₅ and Si(001), with two interfaces", "formula": "Sc14O101Si120", "method": "A stack is periodic, with two abrupt interfaces on Si(001), and has no native oxide, interlayer, hydrogen or fixed charge. The insulator has just enough extra anions to take the electrons of the faces' cut bonds. The insulator was melted and quenched between the faces by the learned potential PET-MAD, with every mass set to 25 u, under restraints that keep the channel whole, its back bonds free of anions, the anions apart and the film unpolarised. Then r²SCAN relaxed it for up to about eight steps at one k-point, with the channel's inner planes held, and lined up the two sides by the potentials at their atoms. The insulator's edges are medians over 6 cells of the glass alone, which PET-MAD quenched and r²SCAN relaxed. They are from PBE0 with 1/ε∞ of exact exchange, in one snapshot of PET-MAD's zero-point and 300 K vibrations. The channel's edges are HSE06's at r²SCAN's lattice, with the valence edge raised as spin–orbit coupling raises r²SCAN's. The code is our DFT code, but for the channel's lattice and spin–orbit shift and the glass's ε∞, which are VASP's.", "check_against_measurements": {"summary": "This method failed its check, against internal photoemission from one group on 12 channels and photoemission from seven groups on silicon. Between channels, a change in the insulator's conduction edge over the channel's valence edge was 0.68 eV off (root mean square), where 0.5 was allowed and predicting no change gives 0.70. A change of insulator was 0.69 eV off for electrons, against 0.64, and 0.87 for holes, against 0.92. Without silica, both were about twice as far off as predicting no change. Against internal photoemission, the conduction edges of insulators other than silica lay 0.5 eV too low on silicon, on average, and 0.5 eV too high on germanium. Barriers for holes were 0.7 eV too high on average, and Al₂O₃'s and HfO₂'s on silicon 0.9 to 2.3 eV too high. Nine of the alloy channels weren't compared, SiGe among them. The channel's gap, which the barrier for electrons subtracts, is unchecked, as are the density, the permittivity and the bonds.", "properties": {}}, "caveats": ["The potential feels no long-range field, and it sets where the ions near the interface end up, and so the interface's dipole. Melting eight pairs again in r²SCAN moved their mean barriers by up to 0.7 eV, and the standard errors leave that out.", "A stack has a gap if r²SCAN gives it over 0.3 eV at its one k-point. The others are averaged in, and the mean is unsound if they are the majority.", "By our own rule, a cell is partly crystallised if its cations' strongest Bragg peak is over half a perfect crystal's. Glassy ones have 0.15 to 0.4 of it, and some lie between.", "The hybrid's gaps of these glasses can miss those of real films by about 2 eV either way. Silica's is 9.9 eV against a measured 8.9 (Afanas'ev and Stesmans, 2000)."], "against_photoemission": "This very pair wasn't compared. In the check's SiO₂ on Si, the insulator's conduction edge over the channel's valence edge is 0.11 eV below the median of 3 series of measurements (whose values span 0.2 eV), and the barrier for holes is 1.13 eV above the median of 5 series of measurements (whose values span 0.5 eV). This design may miss by another amount.", "this_stack": {"electron_barrier_ev": 2.418, "hole_barrier_ev": 4.72, "r2scan_gap_at_one_k_point_ev": 1.106}, "mean_of_all_stacks": {"electron_barrier_ev": 2.413, "hole_barrier_ev": 4.725, "percent_with_a_gap": 80.0}, "partly_crystallised": false, "strongest_bragg_peak_of_the_cations": 0.172, "mean_atom_of_the_channel_faces": {"bonds_to_insulator_anions": 2.0, "bonds_to_insulator_cations": 0.0, "bonds_along_the_face": 0.0, "share_with_under_four_bonds": 0.0}, "largest_force_left_ev_angstrom": 0.11, "quench_ps": 13.8, "structure_from_learned_potential": {"lattice_angstrom": [[10.88, 0.0, 0.0], [0.0, 10.88, 0.0], [0.0, 0.0, 32.203]], "sites_fractional": [["Si", 0.9803, 0.9885, 0.4236], ["Si", 0.2833, 0.2567, 0.4275], ["Si", 0.0254, 0.5204, 0.4219], ["Si", 0.246, 0.7122, 0.4253], ["Si", 0.5417, 0.0235, 0.4237], ["Si", 0.7488, 0.2294, 0.4221], ["Si", 0.4772, 0.4755, 0.4208], ["Si", 0.7983, 0.7597, 0.4248], ["Si", 0.1288, 0.3624, 0.3853], ["Si", 0.387, 0.1208, 0.3824], ["Si", 0.1371, 0.8759, 0.3871], ["Si", 0.3756, 0.6156, 0.3772], ["Si", 0.634, 0.375, 0.383], ["Si", 0.8752, 0.1172, 0.3767], ["Si", 0.6365, 0.8653, 0.3848], ["Si", 0.8896, 0.6253, 0.3774], ["Si", 0.0015, 0.2495, 0.3389], ["Si", 0.254, 0.9997, 0.3408], ["Si", 0.0115, 0.7585, 0.3385], ["Si", 0.244, 0.4923, 0.3382], ["Si", 0.5047, 0.2528, 0.3391], ["Si", 0.7467, 0.9934, 0.3374], ["Si", 0.5032, 0.7504, 0.3397], ["Si", 0.7522, 0.5021, 0.3389], ["Si", 0.125, 0.125, 0.2956], ["Si", 0.375, 0.375, 0.2956], ["Si", 0.125, 0.625, 0.2956], ["Si", 0.375, 0.875, 0.2956], ["Si", 0.625, 0.125, 0.2956], ["Si", 0.875, 0.375, 0.2956], ["Si", 0.625, 0.625, 0.2956], ["Si", 0.875, 0.875, 0.2956], ["Si", 0.0, 0.0, 0.2534], ["Si", 0.25, 0.25, 0.2534], ["Si", 0.0, 0.5, 0.2534], ["Si", 0.25, 0.75, 0.2534], ["Si", 0.5, 0.0, 0.2534], ["Si", 0.75, 0.25, 0.2534], ["Si", 0.5, 0.5, 0.2534], ["Si", 0.75, 0.75, 0.2534], ["Si", 0.125, 0.375, 0.2112], ["Si", 0.375, 0.125, 0.2112], ["Si", 0.125, 0.875, 0.2112], ["Si", 0.375, 0.625, 0.2112], ["Si", 0.625, 0.375, 0.2112], ["Si", 0.875, 0.125, 0.2112], ["Si", 0.625, 0.875, 0.2112], ["Si", 0.875, 0.625, 0.2112], ["Si", 0.0, 0.25, 0.1689], ["Si", 0.25, 0.0, 0.1689], ["Si", 0.0, 0.75, 0.1689], ["Si", 0.25, 0.5, 0.1689], ["Si", 0.5, 0.25, 0.1689], ["Si", 0.75, 0.0, 0.1689], ["Si", 0.5, 0.75, 0.1689], ["Si", 0.75, 0.5, 0.1689], ["Si", 0.125, 0.125, 0.1267], ["Si", 0.375, 0.375, 0.1267], ["Si", 0.125, 0.625, 0.1267], ["Si", 0.375, 0.875, 0.1267], ["Si", 0.625, 0.125, 0.1267], ["Si", 0.875, 0.375, 0.1267], ["Si", 0.625, 0.625, 0.1267], ["Si", 0.875, 0.875, 0.1267], ["Si", 0.9936, 0.0072, 0.0821], ["Si", 0.2434, 0.2517, 0.0834], ["Si", 0.9997, 0.4996, 0.0868], ["Si", 0.2507, 0.7541, 0.0834], ["Si", 0.5001, 0.9948, 0.0832], ["Si", 0.748, 0.2509, 0.0859], ["Si", 0.4925, 0.506, 0.0854], ["Si", 0.75, 0.7563, 0.0853], ["Si", 0.1102, 0.3766, 0.0411], ["Si", 0.3614, 0.1144, 0.0438], ["Si", 0.119, 0.8775, 0.0421], ["Si", 0.3832, 0.6354, 0.0395], ["Si", 0.6157, 0.3743, 0.0474], ["Si", 0.8649, 0.1366, 0.0387], ["Si", 0.6365, 0.879, 0.0389], ["Si", 0.8762, 0.6262, 0.0472], ["Si", 0.9494, 0.2941, 0.996], ["Si", 0.2446, 0.9893, 0.9969], ["Si", 0.0056, 0.7359, 0.003], ["Si", 0.2165, 0.5339, 0.0078], ["Si", 0.498, 0.2362, 0.0084], ["Si", 0.7161, 0.0441, 0.9937], ["Si", 0.5592, 0.7172, 0.9975], ["Si", 0.7473, 0.499, 0.0098], ["O", 0.3194, 0.7036, 0.7535], ["O", 0.1599, 0.1275, 0.6041], ["O", 0.8038, 0.5207, 0.5317], ["O", 0.335, 0.8988, 0.9711], ["O", 0.2528, 0.1999, 0.4726], ["O", 0.5995, 0.1396, 0.9909], ["O", 0.11, 0.7936, 0.9148], ["O", 0.0992, 0.5284, 0.896], ["O", 0.9106, 0.8731, 0.7457], ["O", 0.4844, 0.9308, 0.5469], ["O", 0.0747, 0.9255, 0.8235], ["Si", 0.4414, 0.4109, 0.6526], ["Si", 0.0872, 0.0703, 0.675], ["O", 0.695, 0.4904, 0.738], ["O", 0.7491, 0.4853, 0.6156], ["Si", 0.5402, 0.7825, 0.6669], ["O", 0.0583, 0.6977, 0.7592], ["Si", 0.9219, 0.7251, 0.7416], ["O", 0.9133, 0.4285, 0.7593], ["Si", 0.8812, 0.591, 0.4952], ["O", 0.9171, 0.9215, 0.8917], ["O", 0.0737, 0.0994, 0.8871], ["O", 0.7487, 0.2511, 0.8524], ["Si", 0.4352, 0.7344, 0.7851], ["O", 0.0198, 0.2017, 0.6644], ["Si", 0.964, 0.7938, 0.9142], ["O", 0.8257, 0.2756, 0.4614], ["Sc", 0.0604, 0.7717, 0.6579], ["Si", 0.4544, 0.9294, 0.595], ["O", 0.7588, 0.0329, 0.9465], ["O", 0.3866, 0.0791, 0.8352], ["O", 0.5797, 0.9125, 0.6921], ["Si", 0.4011, 0.4731, 0.7981], ["Sc", 0.3189, 0.1183, 0.6319], ["O", 0.4597, 0.9744, 0.9065], ["O", 0.5487, 0.7525, 0.4973], ["O", 0.2205, 0.2612, 0.9263], ["O", 0.0507, 0.9511, 0.6451], ["O", 0.9847, 0.5415, 0.8245], ["O", 0.1906, 0.6204, 0.6818], ["Si", 0.9989, 0.0019, 0.8561], ["Sc", 0.0738, 0.2873, 0.6003], ["O", 0.1117, 0.2588, 0.5349], ["O", 0.5032, 0.061, 0.615], ["O", 0.6255, 0.0431, 0.8507], ["O", 0.2609, 0.4836, 0.9618], ["O", 0.721, 0.9866, 0.7567], ["O", 0.5039, 0.9729, 0.4696], ["O", 0.1821, 0.8343, 0.7021], ["O", 0.8875, 0.875, 0.4374], ["O", 0.9361, 0.8947, 0.5528], ["Si", 0.4988, 0.5328, 0.5704], ["O", 0.4501, 0.5219, 0.6187], ["O", 0.6865, 0.2356, 0.6202], ["O", 0.1058, 0.4162, 0.7168], ["Si", 0.4969, 0.3551, 0.8766], ["Si", 0.807, 0.9793, 0.5493], ["O", 0.2331, 0.0905, 0.6824], ["O", 0.4191, 0.2831, 0.6281], ["Si", 0.7945, 0.3381, 0.6242], ["Sc", 0.9521, 0.2942, 0.7144], ["O", 0.7338, 0.4717, 0.8184], ["O", 0.9066, 0.6777, 0.8897], ["Sc", 0.6863, 0.0551, 0.6421], ["O", 0.0788, 0.7594, 0.5945], ["Si", 0.441, 0.6527, 0.4918], ["Si", 0.1097, 0.1628, 0.9307], ["O", 0.0281, 0.0368, 0.7216], ["O", 0.643, 0.681, 0.673], ["Si", 0.969, 0.5475, 0.8738], ["Si", 0.4909, 0.0736, 0.8706], ["Sc", 0.9512, 0.205, 0.499], ["O", 0.8182, 0.6568, 0.7688], ["O", 0.7102, 0.9213, 0.5155], ["O", 0.3881, 0.423, 0.902], ["O", 0.2549, 0.0033, 0.7696], ["O", 0.4988, 0.211, 0.891], ["Si", 0.591, 0.9236, 0.7437], ["Si", 0.8662, 0.0179, 0.7297], ["Si", 0.2793, 0.7236, 0.7056], ["Si", 0.5836, 0.385, 0.734], ["O", 0.9012, 0.3169, 0.5918], ["O", 0.2548, 0.4744, 0.7977], ["Sc", 0.1121, 0.9038, 0.7632], ["O", 0.4938, 0.0168, 0.7645], ["O", 0.9243, 0.7865, 0.9639], ["Si", 0.9617, 0.7498, 0.5636], ["Sc", 0.7628, 0.5562, 0.6795], ["O", 0.9929, 0.2365, 0.9512], ["Sc", 0.7703, 0.0793, 0.8867], ["O", 0.4039, 0.5957, 0.5374], ["O", 0.3798, 0.3694, 0.4353], ["O", 0.8499, 0.1134, 0.5368], ["O", 0.8451, 0.402, 0.9864], ["Si", 0.7537, 0.5784, 0.5749], ["O", 0.8119, 0.0272, 0.6835], ["Si", 0.5659, 0.8955, 0.5069], ["Si", 0.1847, 0.4658, 0.6774], ["O", 0.1544, 0.065, 0.9656], ["Si", 0.4193, 0.8513, 0.9314], ["O", 0.5571, 0.7843, 0.7596], ["O", 0.1318, 0.6192, 0.4354], ["O", 0.6399, 0.1319, 0.4355], ["O", 0.0105, 0.0752, 0.4624], ["Si", 0.3201, 0.3605, 0.9405], ["O", 0.5391, 0.7898, 0.9542], ["O", 0.4598, 0.4398, 0.7534], ["O", 0.9808, 0.6747, 0.521], ["O", 0.3231, 0.7174, 0.4695], ["O", 0.3939, 0.8491, 0.8136], ["O", 0.7897, 0.6768, 0.4679], ["O", 0.1211, 0.6408, 0.9874], ["O", 0.3569, 0.1947, 0.5488], ["O", 0.3097, 0.9339, 0.6059], ["Si", 0.7491, 0.3969, 0.8622], ["Sc", 0.0916, 0.5163, 0.7768], ["Si", 0.3762, 0.9898, 0.7953], ["O", 0.9122, 0.6815, 0.6921], ["O", 0.881, 0.0715, 0.8363], ["O", 0.9557, 0.4936, 0.4669], ["O", 0.1337, 0.4294, 0.6329], ["O", 0.6322, 0.2633, 0.756], ["O", 0.4057, 0.7385, 0.681], ["O", 0.4578, 0.6096, 0.8104], ["O", 0.3278, 0.4307, 0.6836], ["O", 0.5066, 0.5472, 0.4642], ["Sc", 0.1344, 0.9588, 0.5806], ["O", 0.5634, 0.398, 0.6829], ["Sc", 0.5139, 0.2345, 0.5758], ["O", 0.3572, 0.7424, 0.9067], ["O", 0.8315, 0.3693, 0.6732], ["Sc", 0.2098, 0.6476, 0.9201], ["O", 0.8476, 0.6876, 0.5893], ["O", 0.1887, 0.0273, 0.5284], ["Si", 0.7999, 0.5097, 0.7762], ["O", 0.7452, 0.9732, 0.5944], ["O", 0.6536, 0.601, 0.9876], ["O", 0.6248, 0.4209, 0.8892], ["O", 0.8665, 0.1578, 0.7524], ["Sc", 0.7269, 0.1528, 0.7948], ["O", 0.6159, 0.6269, 0.571], ["O", 0.5286, 0.8233, 0.6191], ["O", 0.5454, 0.3989, 0.557], ["O", 0.4631, 0.3714, 0.8286], ["O", 0.4187, 0.3066, 0.9728], ["Si", 0.231, 0.1686, 0.522], ["O", 0.868, 0.442, 0.8874]]}, "structure_after_r2scan": {"lattice_angstrom": [[10.88, 0.0, 0.0], [0.0, 10.88, 0.0], [0.0, 0.0, 32.203]], "sites_fractional": [["Si", 0.9817, 0.9891, 0.421], ["Si", 0.2845, 0.2588, 0.4255], ["Si", 0.0249, 0.5217, 0.4205], ["Si", 0.2448, 0.7133, 0.423], ["Si", 0.5419, 0.0264, 0.4215], ["Si", 0.7487, 0.2309, 0.419], ["Si", 0.4764, 0.4782, 0.4192], ["Si", 0.7992, 0.7625, 0.4229], ["Si", 0.1274, 0.3618, 0.3853], ["Si", 0.3868, 0.1218, 0.3812], ["Si", 0.1383, 0.8767, 0.3864], ["Si", 0.3747, 0.6165, 0.3758], ["Si", 0.6338, 0.3783, 0.3823], ["Si", 0.8753, 0.1168, 0.3751], ["Si", 0.6356, 0.8651, 0.3846], ["Si", 0.8893, 0.6261, 0.3763], ["Si", 0.0016, 0.2495, 0.3381], ["Si", 0.254, 0.0003, 0.3398], ["Si", 0.0123, 0.759, 0.338], ["Si", 0.243, 0.4914, 0.3377], ["Si", 0.5051, 0.2543, 0.3385], ["Si", 0.7459, 0.9926, 0.3367], ["Si", 0.5032, 0.7509, 0.3389], ["Si", 0.7523, 0.5029, 0.338], ["Si", 0.125, 0.125, 0.2956], ["Si", 0.375, 0.375, 0.2956], ["Si", 0.125, 0.625, 0.2956], ["Si", 0.375, 0.875, 0.2956], ["Si", 0.625, 0.125, 0.2956], ["Si", 0.875, 0.375, 0.2956], ["Si", 0.625, 0.625, 0.2956], ["Si", 0.875, 0.875, 0.2956], ["Si", 0.0, 0.0, 0.2534], ["Si", 0.25, 0.25, 0.2534], ["Si", 0.0, 0.5, 0.2534], ["Si", 0.25, 0.75, 0.2534], ["Si", 0.5, 0.0, 0.2534], ["Si", 0.75, 0.25, 0.2534], ["Si", 0.5, 0.5, 0.2534], ["Si", 0.75, 0.75, 0.2534], ["Si", 0.125, 0.375, 0.2112], ["Si", 0.375, 0.125, 0.2112], ["Si", 0.125, 0.875, 0.2112], ["Si", 0.375, 0.625, 0.2112], ["Si", 0.625, 0.375, 0.2112], ["Si", 0.875, 0.125, 0.2112], ["Si", 0.625, 0.875, 0.2112], ["Si", 0.875, 0.625, 0.2112], ["Si", 0.0, 0.25, 0.1689], ["Si", 0.25, 0.0, 0.1689], ["Si", 0.0, 0.75, 0.1689], ["Si", 0.25, 0.5, 0.1689], ["Si", 0.5, 0.25, 0.1689], ["Si", 0.75, 0.0, 0.1689], ["Si", 0.5, 0.75, 0.1689], ["Si", 0.75, 0.5, 0.1689], ["Si", 0.125, 0.125, 0.1267], ["Si", 0.375, 0.375, 0.1267], ["Si", 0.125, 0.625, 0.1267], ["Si", 0.375, 0.875, 0.1267], ["Si", 0.625, 0.125, 0.1267], ["Si", 0.875, 0.375, 0.1267], ["Si", 0.625, 0.625, 0.1267], ["Si", 0.875, 0.875, 0.1267], ["Si", 0.9926, 0.0079, 0.0819], ["Si", 0.2422, 0.2523, 0.0828], ["Si", 0.9981, 0.5011, 0.0864], ["Si", 0.2507, 0.7535, 0.0828], ["Si", 0.4981, 0.9958, 0.0826], ["Si", 0.7467, 0.2514, 0.0855], ["Si", 0.4916, 0.506, 0.0849], ["Si", 0.7489, 0.7577, 0.0847], ["Si", 0.1075, 0.3775, 0.0397], ["Si", 0.3592, 0.1153, 0.0423], ["Si", 0.1168, 0.8766, 0.0415], ["Si", 0.3806, 0.6333, 0.0377], ["Si", 0.6136, 0.3737, 0.0466], ["Si", 0.8618, 0.1359, 0.0377], ["Si", 0.6329, 0.8789, 0.0376], ["Si", 0.8738, 0.6265, 0.0462], ["Si", 0.9447, 0.295, 0.9956], ["Si", 0.2405, 0.9886, 0.996], ["Si", 0.0032, 0.7359, 0.0017], ["Si", 0.2119, 0.5347, 0.0054], ["Si", 0.4967, 0.2366, 0.0069], ["Si", 0.7122, 0.0445, 0.9927], ["Si", 0.5556, 0.715, 0.9967], ["Si", 0.7446, 0.4986, 0.009], ["O", 0.3193, 0.6962, 0.7475], ["O", 0.1588, 0.1321, 0.6011], ["O", 0.8026, 0.5253, 0.5306], ["O", 0.3293, 0.8993, 0.9689], ["O", 0.2571, 0.2017, 0.471], ["O", 0.5965, 0.1415, 0.9871], ["O", 0.1032, 0.7915, 0.9099], ["O", 0.0905, 0.5399, 0.8822], ["O", 0.9122, 0.8776, 0.7417], ["O", 0.4845, 0.9373, 0.5448], ["O", 0.0696, 0.9313, 0.8208], ["Si", 0.4445, 0.4189, 0.6519], ["Si", 0.0858, 0.0774, 0.6722], ["O", 0.7028, 0.4868, 0.7388], ["O", 0.7473, 0.4916, 0.6143], ["Si", 0.5391, 0.7865, 0.6643], ["O", 0.0551, 0.6973, 0.7568], ["Si", 0.9198, 0.7288, 0.7385], ["O", 0.9169, 0.4271, 0.7569], ["Si", 0.8796, 0.5938, 0.4937], ["O", 0.9124, 0.9239, 0.8895], ["O", 0.0685, 0.1019, 0.886], ["O", 0.7429, 0.2506, 0.8517], ["Si", 0.4277, 0.7316, 0.7814], ["O", 0.0184, 0.2084, 0.6611], ["Si", 0.9576, 0.7958, 0.9123], ["O", 0.8256, 0.2786, 0.4583], ["Sc", 0.0528, 0.7796, 0.6549], ["Si", 0.4565, 0.9367, 0.5931], ["O", 0.7563, 0.0302, 0.9452], ["O", 0.3833, 0.074, 0.833], ["O", 0.5799, 0.9124, 0.691], ["Si", 0.3956, 0.4708, 0.7957], ["Sc", 0.3187, 0.1278, 0.6288], ["O", 0.4563, 0.9675, 0.9038], ["O", 0.5475, 0.759, 0.4947], ["O", 0.2168, 0.2575, 0.9259], ["O", 0.0479, 0.9585, 0.6424], ["O", 0.9433, 0.5494, 0.817], ["O", 0.1877, 0.6282, 0.6758], ["Si", 0.9952, 0.0055, 0.8545], ["Sc", 0.0721, 0.2915, 0.5968], ["O", 0.112, 0.2608, 0.5321], ["O", 0.5043, 0.0686, 0.6128], ["O", 0.6223, 0.0411, 0.8488], ["O", 0.2507, 0.4827, 0.9584], ["O", 0.7193, 0.9852, 0.7549], ["O", 0.5014, 0.9799, 0.4678], ["O", 0.1767, 0.8388, 0.7002], ["O", 0.8879, 0.8777, 0.436], ["O", 0.9349, 0.8986, 0.5493], ["Si", 0.4979, 0.5408, 0.5688], ["O", 0.4518, 0.5291, 0.6174], ["O", 0.6854, 0.2427, 0.6173], ["O", 0.1031, 0.4267, 0.7121], ["Si", 0.4867, 0.351, 0.8747], ["Si", 0.8082, 0.9855, 0.546], ["O", 0.2312, 0.0976, 0.679], ["O", 0.4225, 0.2911, 0.6272], ["Si", 0.7931, 0.3452, 0.6222], ["Sc", 0.95, 0.2956, 0.7119], ["O", 0.7228, 0.4668, 0.8161], ["O", 0.8936, 0.6846, 0.8864], ["Sc", 0.686, 0.0618, 0.6388], ["O", 0.0781, 0.7657, 0.5919], ["Si", 0.4399, 0.6586, 0.4898], ["Si", 0.1039, 0.1617, 0.9306], ["O", 0.0256, 0.0459, 0.7188], ["O", 0.6367, 0.6806, 0.6714], ["Si", 0.9509, 0.5563, 0.8683], ["Si", 0.4869, 0.0686, 0.8688], ["Sc", 0.9536, 0.2098, 0.4946], ["O", 0.8128, 0.6603, 0.7636], ["O", 0.7092, 0.9286, 0.5127], ["O", 0.3771, 0.4184, 0.8994], ["O", 0.2495, 0.0164, 0.7662], ["O", 0.4916, 0.2069, 0.8885], ["Si", 0.5891, 0.9216, 0.7423], ["Si", 0.8625, 0.022, 0.7274], ["Si", 0.2759, 0.7289, 0.7009], ["Si", 0.5885, 0.3879, 0.7342], ["O", 0.8997, 0.325, 0.5897], ["O", 0.2485, 0.4701, 0.7931], ["Sc", 0.1094, 0.9123, 0.7605], ["O", 0.4891, 0.0141, 0.7618], ["O", 0.9229, 0.7865, 0.9619], ["Si", 0.9609, 0.7548, 0.5609], ["Sc", 0.7559, 0.5556, 0.6817], ["O", 0.988, 0.2374, 0.9503], ["Sc", 0.766, 0.0765, 0.8861], ["O", 0.4032, 0.6046, 0.5359], ["O", 0.3799, 0.3718, 0.4338], ["O", 0.8536, 0.1181, 0.5332], ["O", 0.8412, 0.4027, 0.9841], ["Si", 0.7532, 0.5845, 0.5737], ["O", 0.809, 0.0344, 0.6813], ["Si", 0.5647, 0.9017, 0.5046], ["Si", 0.1858, 0.4734, 0.6731], ["O", 0.1471, 0.0603, 0.9643], ["Si", 0.4137, 0.8473, 0.9304], ["O", 0.5531, 0.7826, 0.7583], ["O", 0.1314, 0.6203, 0.4339], ["O", 0.6404, 0.1339, 0.4332], ["O", 0.0147, 0.0794, 0.4588], ["Si", 0.315, 0.3589, 0.9397], ["O", 0.533, 0.7852, 0.9527], ["O", 0.4612, 0.441, 0.7519], ["O", 0.9801, 0.6782, 0.5188], ["O", 0.3218, 0.7224, 0.4673], ["O", 0.3761, 0.8469, 0.8075], ["O", 0.7888, 0.6795, 0.4661], ["O", 0.1166, 0.6414, 0.9839], ["O", 0.3551, 0.1984, 0.5488], ["O", 0.3117, 0.9412, 0.6037], ["Si", 0.7381, 0.3963, 0.8607], ["Sc", 0.0886, 0.5166, 0.7718], ["Si", 0.3693, 0.9911, 0.7919], ["O", 0.9102, 0.6871, 0.6891], ["O", 0.8765, 0.074, 0.8346], ["O", 0.9546, 0.4958, 0.4656], ["O", 0.14, 0.4317, 0.6286], ["O", 0.6291, 0.2603, 0.7545], ["O", 0.3995, 0.751, 0.6754], ["O", 0.4457, 0.6092, 0.8085], ["O", 0.3286, 0.4414, 0.6818], ["O", 0.5045, 0.5517, 0.4625], ["Sc", 0.1371, 0.9627, 0.5779], ["O", 0.5668, 0.407, 0.6825], ["Sc", 0.5149, 0.2426, 0.5739], ["O", 0.3489, 0.7396, 0.9054], ["O", 0.83, 0.3723, 0.6713], ["Sc", 0.2008, 0.6447, 0.9159], ["O", 0.8475, 0.6943, 0.5873], ["O", 0.191, 0.0294, 0.5259], ["Si", 0.8162, 0.5158, 0.7807], ["O", 0.7475, 0.9815, 0.5914], ["O", 0.6516, 0.6002, 0.9858], ["O", 0.6135, 0.4192, 0.8872], ["O", 0.8627, 0.1594, 0.751], ["Sc", 0.7256, 0.1533, 0.7944], ["O", 0.616, 0.6338, 0.569], ["O", 0.5345, 0.8321, 0.6167], ["O", 0.5419, 0.4064, 0.5548], ["O", 0.4533, 0.3681, 0.8266], ["O", 0.4183, 0.3099, 0.971], ["Si", 0.2322, 0.1716, 0.5203], ["O", 0.8581, 0.4476, 0.8842]]}, "definitions": "The barrier for holes is the channel's valence edge less the insulator's, and that for electrons is the insulator's conduction edge less the channel's. By our own rule, the glass's valence edge passes over one filled level for every 20 anions, which in oxides usually puts it 0.2 to 0.7 eV under the highest, and with nitrogen can put it further. Its conduction edge passes over up to as many empty levels that are spread over fewer than ten atoms.", "run_times": ["r²SCAN and HSE06 on the channel's crystal in our DFT code (8 atoms): 26 s on 16 vCPUs (Intel Xeon).", "melt, quench and vibrations of the glass with PET-MAD, 6 runs (114 atoms): 978 to 2,525 s each on 4 vCPUs (AMD EPYC, Intel Xeon).", "r²SCAN relaxation of the glass in our DFT code, 6 runs (114 atoms): 125 to 663 s each on 16 vCPUs (AMD EPYC, Intel Xeon).", "levels of the glass in our DFT code, once with HSE06 and twice with dielectric-dependent PBE0, 6 runs (114 atoms): 268 to 544 s each on 16 vCPUs (AMD EPYC, Intel Xeon).", "melt and quench of the insulator on the channel with PET-MAD, 10 runs (235 atoms): 844 to 1,925 s each on 16 vCPUs (AMD EPYC, Intel Xeon).", "r²SCAN relaxation of the stack in our DFT code, 10 runs (235 atoms): 101 to 236 s each on 16 vCPUs (AMD EPYC, Intel Xeon)."]}